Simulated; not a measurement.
{"formula": "CaZnO2", "space_group": "Pna2_1", "property": "point defect", "of": {"defect": "Zn on Ca's site"}, "method": {"name": "r²SCAN supercell at one k-point, searched from several starting structures in PBEsol, corrected for its size, and set against HSE06's band edges", "program": "VASP 6.6.1, with our DFT code for the band edges and the permittivity, and pydefect 0.10.1 for the correction"}, "notes": ["Charges from +2 to −2 were calculated, in a supercell of 64 atoms whose images lie 10.3 Å apart. There, at one mean-value k-point, away from Γ, VASP relaxed 17 defect structures with PBEsol, and then, with r²SCAN, the best at each charge that the defect held. A relaxation stops, often at its first step in the second functional, once it is predicted to gain under 4 meV more in the first or 8 meV in the second, and that gain is counted. One that runs out of steps may have up to 50 meV left. The size correction (after Kumagai and Oba) uses a static permittivity of 7.2 to 11.1 by axis.", "An electron that might trap itself beside it wasn't sought. Only the nearest neighbours are listed, so longer bonds may be left out. HSE06 often makes so wide a gap too narrow, by a few tenths of an eV or, in the widest, by over 2 eV, so levels may lie further from one edge or both than is given, and one just inside the true gap may be missed. The edges' error also passes into the formation energies of charged states, and of those with a shallow or localised carrier.", "The remaining notes are on the crystal's structure and ground state.", "The gap in r²SCAN is typically 20 to 30% too narrow, by our tests."], "caution": "Some of these results are doubtful; see the notes after them.", "values": {"host_band_gap_eV": 3.84, "stable_charges": [0], "transition_levels": [], "formation_energy_with_fermi_level_at_valence_band_top_eV": {"0": -0.28}, "formation_energy_with_fermi_level_in_mid_gap_eV": -0.28, "growth_for_these_energies": {"favours_the_defect": "most", "chemical_potentials_from_elements_at_0_K_eV": {"Zn": 0.0, "Ca": -3.17}, "in_equilibrium_with": ["the phases into which the crystal would decompose, in its place", "solid CaO from the Materials Project", "solid ZnO from the Materials Project"]}}, "structure": {"cell": {"a": 6.136, "b": 7.158, "c": 5.151}, "sites": [["Ca", "4a", 0.1047, 0.1218, 0], ["Zn", "4a", 0.0729, 0.6293, 0.019], ["O", "4a", 0.047, 0.6073, 0.4016], ["O", "4a", 0.1031, 0.1405, 0.4508]], "relaxed_in": "r²SCAN", "starting_structure": "a calculated one from the Alexandria database"}, "ground_state": {"method": "r²SCAN", "program": "our DFT code", "energy_above_hull_meV_per_atom": 91, "magnetic_order": "none"}, "notes_on_the_results": {"notes": ["Its formation energy is below zero at every Fermi level, so either the crystal takes up this defect in bulk, or a competing phase that would limit it isn't listed.", "Aligned by the mean electrostatic potential, HSE06's valence-band top lies 0.80 eV below r²SCAN's, and its conduction-band bottom 0.34 eV above r²SCAN's, whose gap is 2.71 eV with the supercell's settings. Unless it is said below, a deep level stays put while those edges move, so its depth changes by that edge's shift.", "At a charge of 0, it has 4 O at 1.96 to 2.10 Å, where Ca had 4 O at 2.20 to 2.33 Å. At a charge of +1 the defect has the localised hole. It is shared by two O, which close from 3.01 to 2.79 Å and hold 29% of its orbital each.", "These energies put the crystal 91 meV per atom above its competing phases of other formulas, so it is taken as level with them, which narrows the chemical potentials' range or fixes them.", "The following capture's numbers are only for information, and aren't settled, since the energy of one of its two charges isn't. At a charge of +1 the defect can capture an electron from the conduction-band bottom, which frees 3.37 eV. The atoms then move, by 1.8 amu^½ Å in mass-weighted distance, and give 0.63 eV to phonons, so the emission peaks at 2.74 eV. Of that relaxation, 0.27 eV is the correction for the cell's size, mostly for the ions' polarisation beyond it. The motion and its forces are only those within the cell. By the forces that set off that motion, the phonons' mean energy is 57 meV, and so the Huang–Rhys factor is 11. That makes the band 0.44 eV wide at half its height in the cold, and 0.50 eV at 300 K. The two states' parabolas cross 3.0 eV up, which is the classical barrier to capture without light. Any error in HSE06's gap passes into these energies.", "A hole traps itself beside it by 0.47 eV, and in the perfect crystal by 0.40 eV, so the defect hardly binds it, and the energy and levels at a charge of +1 aren't counted.", "These numbers aren't settled, and are only for information. With the Fermi level at the valence-band top, the formation energy came out at 0.47 eV at a charge of +2 and −0.75 eV at +1. A localised carrier's energy is from an orbital of the distorted cell without it, and moves with its band edge from r²SCAN to HSE06. Counted from the valence-band top, the runs put the level (+1/0) at 0.47 eV.", "O₂ is taken as no richer than at 1000 K and 1 bar, and all else is at 0 K. No growth is in equilibrium with so unstable a crystal. Its own atoms' chemical potentials are on average 0.09 eV higher than those that are used, and one element's may be many times that, which would shift the formation energies, but not the levels.", "The remaining notes are on the crystal's structure and ground state.", "Another structure of this formula, one built by analogy with a form of SrZnO₂, in space group Pnma, lies 57 meV per atom below the crystal."], "on_the_method": {"known_error": "This sort of defect wasn't checked systematically, but donors' levels deeper than 0.1 eV were 0.4 eV from measured ones on average, and anion vacancies' 0.6 eV; formation energies were 0.5 eV off for Schottky and Frenkel pairs, nearly all in halides, and a like calculation of neutral oxygen vacancies was 0.8 eV off."}}, "run_times": {"this_property": ["Our DFT code, r²SCAN single point (16 atoms, 48 k-points): 12 s on 4 vCPUs (AMD EPYC).", "Our DFT code, HSE06 single point with band energies (16 atoms, 54 k-points, bands at 1 k-point): 81 s on 16 vCPUs (AMD EPYC).", "Our DFT code, r²SCAN single point with band energies (16 atoms, 96 k-points, bands at 4 k-points): 17 s on 4 vCPUs (AMD EPYC).", "Our DFT code, r²SCAN DFPT Γ-point phonons, permittivity and Born charges with their ground state (16 atoms, 72 k-points, further k-points of its own for the field's response): 51 s on 16 vCPUs (AMD EPYC).", "pydefect, finite-size charge corrections, 21 runs: 2 to 3 s each on 4 vCPUs, summing to 44 s.", "Its runs, timed or not, include those on the perfect crystal, and any on an element, but not those behind its hull of competing phases."]}}